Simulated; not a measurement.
{"formula": "Pb3EuI8", "space_group": "R-3m", "property": "Bader charges", "method": {"name": "r²SCAN+rVV10, with Bader's analysis of the density", "program": "our DFT code", "known_error": "In our tests on over 100 crystals, our DFT code's and VASP's mean charges of an element differed by 0.01 e in the median, and by about 0.3 e at most, in perchlorates, where our DFT code's match a calculation with all the electrons."}, "notes": ["Sites are numbered by element in the order of the structure's list, and are given only where an element's atoms differ by 0.05 e or more.", "A Bader charge is not an oxidation state: in a salt it's usually smaller, and in an alloy it also counts how the atoms share the space.", "Our own script averages the atoms' charges, and gives any maximum of the density on a bond between two like atoms of a non-metal or metalloid to those atoms.", "The values leave out spin–orbit coupling.", "The remaining notes are on the crystal's structure and ground state.", "r²SCAN can make the volume of a compound of divalent Eu 5% too small.", "r²SCAN puts europium's filled 4f states too high, so the real gap may be much wider than r²SCAN's.", "With spin–orbit coupling a gap in r²SCAN+rVV10 is usually too narrow, so it needn't be nearer the real one than the gap without.", "r²SCAN+rVV10 can choose the wrong magnetic order, or give one to a crystal that really has none."], "caution": "The crystal's structure or ground state is in some doubt; see the notes after the results.", "values": {"mean_charges_e": {"Pb": 1.0, "Eu": 1.46, "I": -0.56}, "charges_of_unlike_sites_e": {"I1": -0.73, "I2": -0.5, "I3": -0.5, "I4": -0.5}, "mean_basin_volumes_Å3": {"Pb": 26.9, "Eu": 21.9, "I": 50.6}}, "structure": {"cell": {"a": 4.583, "c": 84.479}, "sites": [["Pb", "3a", 0, 0, 0], ["Pb", "6c", 0, 0, 0.0831], ["Eu", "3b", 0, 0, 0.5], ["I", "6c", 0, 0, 0.1885], ["I", "6c", 0, 0, 0.2724], ["I", "6c", 0, 0, 0.3555], ["I", "6c", 0, 0, 0.4385]], "relaxed_in": "r²SCAN+rVV10", "starting_structure": "a calculated one, made by putting other elements into a structure from the Materials Project or the Crystallography Open Database and relaxing it with the learned potential PET-OMat"}, "ground_state": {"method": "r²SCAN+rVV10", "program": "our DFT code", "energy_above_hull_meV_per_atom": 3, "magnetic_order": "ferromagnetic", "kind_of_order_is_decided_in_this_method": false}, "notes_on_the_results": {"notes": ["The remaining notes are on the crystal's structure and ground state.", "The magnetic order is undecided, since the lowest states are too close to rank with confidence."]}, "run_times": {"this_property": ["Our DFT code, r²SCAN+rVV10 single point with Bader charges (12 atoms, 128 k-points, spin-polarised): 56 s on 16 vCPUs (Intel Xeon)."]}}